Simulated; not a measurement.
{"material": "amorphous Ta₀.₇La₀.₃O₁.₆N₀.₄ on 4H-SiC", "family": "amorphous insulators on GaN and silicon carbide", "design": {"channel": "4H-SiC", "host": "Ta", "guest": "La", "share": 0.3, "nitrogen": 0.2}, "what": "one periodic stack of amorphous Ta₀.₇La₀.₃O₁.₆N₀.₄ and 4H-SiC(0001), with two interfaces", "formula": "La9Ta21C120H24N14O57Si120", "method": "Quenched from the melt with the learned potential PET-MAD, and partly relaxed in r²SCAN with the channel's inner planes held. The barriers use this stack's line-up, HSE06 edges for the channel, and dielectric-dependent PBE0 edges for the vibrating glass. The channel is two mirrored halves, whose backs are capped with hydrogen and face each other across a gap.", "check_against_measurements": {"summary": "Barriers for holes were compared with 18 photoemission values from three groups, mostly of simple oxides on GaN. A change of insulator within one group's values was 0.63 eV off, against 1.03 eV for predicting no change, but among the metal oxides alone it was hardly better than predicting no change. Barriers for electrons failed the same check (1.6 eV off, no better than no change), and oxynitrides, the interface's own dipole and the other properties are unchecked.", "properties": {"barrier for holes": {"bar": "missed, with an error in a change of 0.63 eV, where 0.5 was allowed and predicting no change gives 1.03", "least_change_taken_as_resolved": "0.65 eV"}}, "failed": {"barrier for electrons": "an error in a change of 1.63 eV, against a bar of 0.50 and 1.60 for predicting no change"}}, "known_limit": "Against 12 measured cases on GaN and SiC, ten of this method's conduction edges were within about 0.8 eV, as often high as low. MgO's was about 3 eV too low, and that of an oxide of Al and Ti 1.5 eV too high. So a change in the barrier for electrons between insulators was no better than predicting none.", "caveats": ["By our own rule, a cell is partly crystallised if its cations' strongest Bragg peak is over half a perfect crystal's. Glassy ones have 0.15 to 0.4 of it, and some lie between.", "The hybrid's gaps of these glasses can miss those of real films by about 2 eV either way. Silica's is 9.9 eV against a measured 8.9 (Afanas'ev and Stesmans, 2000), and MgO's barriers on GaN are 2.3 eV for holes and 0.1 for electrons, against a measured 1.2 and 2.8 (Supardan and colleagues, 2019)."], "quench_ps": 13.8, "partly_crystallised": false, "strongest_bragg_peak_of_the_cations": 0.332, "barriers_ev": {"electrons": -0.125, "holes": 1.24}, "r2scan_gap_at_one_k_point_ev": 1.889, "largest_force_left_ev_angstrom": 0.294, "structure_from_learned_potential": {"lattice_angstrom": [[9.228, 5.328, 0.0], [-9.228, 5.328, 0.0], [0.0, 0.0, 45.232]], "sites_fractional": [["Si", 0.0047, 0.5074, 0.6051], ["Si", 0.1715, 0.8439, 0.6068], ["Si", 0.9952, 0.0019, 0.6072], ["Si", 0.1699, 0.3383, 0.6086], ["Si", 0.3376, 0.6705, 0.607], ["Si", 0.3366, 0.1712, 0.605], ["Si", 0.4986, 0.4999, 0.6058], ["Si", 0.6684, 0.8421, 0.603], ["Si", 0.5022, 0.0064, 0.6048], ["Si", 0.67, 0.3387, 0.6043], ["Si", 0.8306, 0.67, 0.6065], ["Si", 0.8367, 0.1742, 0.6041], ["C", 0.172, 0.6745, 0.5933], ["C", 0.3356, 0.0048, 0.591], ["C", 0.1658, 0.1693, 0.5936], ["C", 0.3337, 0.5028, 0.5925], ["C", 0.4988, 0.8372, 0.5918], ["C", 0.5027, 0.3376, 0.5914], ["C", 0.6653, 0.6695, 0.592], ["C", 0.8359, 0.007, 0.5905], ["C", 0.6686, 0.1715, 0.5909], ["C", 0.8364, 0.5064, 0.5918], ["C", 0.9997, 0.8363, 0.5933], ["C", 0.0057, 0.3405, 0.5923], ["Si", 0.168, 0.6683, 0.5507], ["Si", 0.3334, 0.0005, 0.5499], ["Si", 0.166, 0.1671, 0.551], ["Si", 0.3329, 0.5002, 0.5506], ["Si", 0.499, 0.8335, 0.55], ["Si", 0.5003, 0.334, 0.5499], ["Si", 0.6663, 0.6666, 0.5501], ["Si", 0.8343, 0.0014, 0.5495], ["Si", 0.6667, 0.1673, 0.5497], ["Si", 0.834, 0.5014, 0.55], ["Si", 0.9999, 0.8339, 0.5508], ["Si", 0.0016, 0.3347, 0.5504], ["C", 0.1667, 0.5, 0.5364], ["C", 0.3333, 0.8333, 0.5364], ["C", 0.1667, 1.0, 0.5364], ["C", 0.3333, 0.3333, 0.5364], ["C", 0.5, 0.6667, 0.5364], ["C", 0.5, 0.1667, 0.5364], ["C", 0.6667, 0.5, 0.5364], ["C", 0.8333, 0.8333, 0.5364], ["C", 0.6667, 1.0, 0.5364], ["C", 0.8333, 0.3333, 0.5364], ["C", 0.0, 0.6667, 0.5364], ["C", 0.0, 0.1667, 0.5364], ["Si", 0.1667, 0.5, 0.4945], ["Si", 0.3333, 0.8333, 0.4945], ["Si", 0.1667, 1.0, 0.4945], ["Si", 0.3333, 0.3333, 0.4945], ["Si", 0.5, 0.6667, 0.4945], ["Si", 0.5, 0.1667, 0.4945], ["Si", 0.6667, 0.5, 0.4945], ["Si", 0.8333, 0.8333, 0.4945], ["Si", 0.6667, 1.0, 0.4945], ["Si", 0.8333, 0.3333, 0.4945], ["Si", 0.0, 0.6667, 0.4945], ["Si", 0.0, 0.1667, 0.4945], ["C", 0.1667, 0.6667, 0.4806], ["C", 0.3333, 0.0, 0.4806], ["C", 0.1667, 0.1667, 0.4806], ["C", 0.3333, 0.5, 0.4806], ["C", 0.5, 0.8333, 0.4806], ["C", 0.5, 0.3333, 0.4806], ["C", 0.6667, 0.6667, 0.4806], ["C", 0.8333, 0.0, 0.4806], ["C", 0.6667, 0.1667, 0.4806], ["C", 0.8333, 0.5, 0.4806], ["C", 0.0, 0.8333, 0.4806], ["C", 0.0, 0.3333, 0.4806], ["Si", 0.1667, 0.6667, 0.4389], ["Si", 0.3333, 0.0, 0.4389], ["Si", 0.1667, 0.1667, 0.4389], ["Si", 0.3333, 0.5, 0.4389], ["Si", 0.5, 0.8333, 0.4389], ["Si", 0.5, 0.3333, 0.4389], ["Si", 0.6667, 0.6667, 0.4389], ["Si", 0.8333, 0.0, 0.4389], ["Si", 0.6667, 0.1667, 0.4389], ["Si", 0.8333, 0.5, 0.4389], ["Si", 0.0, 0.8333, 0.4389], ["Si", 0.0, 0.3333, 0.4389], ["C", 1.0, 0.5, 0.4251], ["C", 0.1667, 0.8333, 0.4251], ["C", 0.0, 0.0, 0.4251], ["C", 0.1667, 0.3333, 0.4251], ["C", 0.3333, 0.6667, 0.4251], ["C", 0.3333, 0.1667, 0.4251], ["C", 0.5, 0.5, 0.4251], ["C", 0.6667, 0.8333, 0.4251], ["C", 0.5, 1.0, 0.4251], ["C", 0.6667, 0.3333, 0.4251], ["C", 0.8333, 0.6667, 0.4251], ["C", 0.8333, 0.1667, 0.4251], ["Si", 1.0, 0.5, 0.3832], ["Si", 0.1667, 0.8333, 0.3832], ["Si", 0.0, 0.0, 0.3832], ["Si", 0.1667, 0.3333, 0.3832], ["Si", 0.3333, 0.6667, 0.3832], ["Si", 0.3333, 0.1667, 0.3832], ["Si", 0.5, 0.5, 0.3832], ["Si", 0.6667, 0.8333, 0.3832], ["Si", 0.5, 1.0, 0.3832], ["Si", 0.6667, 0.3333, 0.3832], ["Si", 0.8333, 0.6667, 0.3832], ["Si", 0.8333, 0.1667, 0.3832], ["C", 0.1667, 0.6667, 0.3693], ["C", 0.3333, 0.0, 0.3693], ["C", 0.1667, 0.1667, 0.3693], ["C", 0.3333, 0.5, 0.3693], ["C", 0.5, 0.8333, 0.3693], ["C", 0.5, 0.3333, 0.3693], ["C", 0.6667, 0.6667, 0.3693], ["C", 0.8333, 0.0, 0.3693], ["C", 0.6667, 0.1667, 0.3693], ["C", 0.8333, 0.5, 0.3693], ["C", 0.0, 0.8333, 0.3693], ["C", 0.0, 0.3333, 0.3693], ["H", 0.1667, 0.6667, 0.3456], ["H", 0.3333, 0.0, 0.3456], ["H", 0.1667, 0.1667, 0.3456], ["H", 0.3333, 0.5, 0.3456], ["H", 0.5, 0.8333, 0.3456], ["H", 0.5, 0.3333, 0.3456], ["H", 0.6667, 0.6667, 0.3456], ["H", 0.8333, 0.0, 0.3456], ["H", 0.6667, 0.1667, 0.3456], ["H", 0.8333, 0.5, 0.3456], ["H", 0.0, 0.8333, 0.3456], ["H", 0.0, 0.3333, 0.3456], ["Si", 0.9991, 0.4969, 0.9998], ["Si", 0.1623, 0.8299, 0.9996], ["Si", 0.0017, 0.002, 0.9986], ["Si", 0.1671, 0.3347, 1.0], ["Si", 0.3323, 0.6688, 0.0017], ["Si", 0.3331, 0.1665, 0.0006], ["Si", 0.499, 0.4985, 0.0013], ["Si", 0.6631, 0.8314, 0.0013], ["Si", 0.4983, 0.0014, 0.9997], ["Si", 0.6663, 0.3302, 0.9994], ["Si", 0.8341, 0.668, 0.9988], ["Si", 0.8312, 0.1631, 0.9999], ["C", 0.1642, 0.6649, 0.014], ["C", 0.3299, 0.9976, 0.0135], ["C", 0.1668, 0.1672, 0.0137], ["C", 0.3338, 0.5016, 0.0145], ["C", 0.4988, 0.8354, 0.0145], ["C", 0.5008, 0.3329, 0.0138], ["C", 0.667, 0.6654, 0.0138], ["C", 0.8329, 0.9974, 0.0136], ["C", 0.6655, 0.1652, 0.0142], ["C", 0.8323, 0.4997, 0.0131], ["C", 0.9987, 0.8341, 0.0134], ["C", 0.9987, 0.3314, 0.0139], ["Si", 0.1659, 0.6662, 0.0558], ["Si", 0.3324, 0.9993, 0.0555], ["Si", 0.1664, 0.1664, 0.0555], ["Si", 0.3332, 0.5001, 0.056], ["Si", 0.5, 0.8343, 0.056], ["Si", 0.5004, 0.3332, 0.0557], ["Si", 0.6673, 0.6665, 0.0557], ["Si", 0.8336, 0.9997, 0.0555], ["Si", 0.6666, 0.1664, 0.0556], ["Si", 0.8331, 0.4999, 0.0552], ["Si", 0.9997, 0.8336, 0.0553], ["Si", 0.9997, 0.3331, 0.0555], ["C", 0.1667, 0.5, 0.0695], ["C", 0.3333, 0.8333, 0.0695], ["C", 0.1667, 1.0, 0.0695], ["C", 0.3333, 0.3333, 0.0695], ["C", 0.5, 0.6667, 0.0695], ["C", 0.5, 0.1667, 0.0695], ["C", 0.6667, 0.5, 0.0695], ["C", 0.8333, 0.8333, 0.0695], ["C", 0.6667, 1.0, 0.0695], ["C", 0.8333, 0.3333, 0.0695], ["C", 0.0, 0.6667, 0.0695], ["C", 0.0, 0.1667, 0.0695], ["Si", 0.1667, 0.5, 0.1113], ["Si", 0.3333, 0.8333, 0.1113], ["Si", 0.1667, 1.0, 0.1113], ["Si", 0.3333, 0.3333, 0.1113], ["Si", 0.5, 0.6667, 0.1113], ["Si", 0.5, 0.1667, 0.1113], ["Si", 0.6667, 0.5, 0.1113], ["Si", 0.8333, 0.8333, 0.1113], ["Si", 0.6667, 1.0, 0.1113], ["Si", 0.8333, 0.3333, 0.1113], ["Si", 0.0, 0.6667, 0.1113], ["Si", 0.0, 0.1667, 0.1113], ["C", 0.1667, 0.6667, 0.1253], ["C", 0.3333, 0.0, 0.1253], ["C", 0.1667, 0.1667, 0.1253], ["C", 0.3333, 0.5, 0.1253], ["C", 0.5, 0.8333, 0.1253], ["C", 0.5, 0.3333, 0.1253], ["C", 0.6667, 0.6667, 0.1253], ["C", 0.8333, 0.0, 0.1253], ["C", 0.6667, 0.1667, 0.1253], ["C", 0.8333, 0.5, 0.1253], ["C", 0.0, 0.8333, 0.1253], ["C", 0.0, 0.3333, 0.1253], ["Si", 0.1667, 0.6667, 0.167], ["Si", 0.3333, 0.0, 0.167], ["Si", 0.1667, 0.1667, 0.167], ["Si", 0.3333, 0.5, 0.167], ["Si", 0.5, 0.8333, 0.167], ["Si", 0.5, 0.3333, 0.167], ["Si", 0.6667, 0.6667, 0.167], ["Si", 0.8333, 0.0, 0.167], ["Si", 0.6667, 0.1667, 0.167], ["Si", 0.8333, 0.5, 0.167], ["Si", 0.0, 0.8333, 0.167], ["Si", 0.0, 0.3333, 0.167], ["C", 1.0, 0.5, 0.1808], ["C", 0.1667, 0.8333, 0.1808], ["C", 0.0, 0.0, 0.1808], ["C", 0.1667, 0.3333, 0.1808], ["C", 0.3333, 0.6667, 0.1808], ["C", 0.3333, 0.1667, 0.1808], ["C", 0.5, 0.5, 0.1808], ["C", 0.6667, 0.8333, 0.1808], ["C", 0.5, 1.0, 0.1808], ["C", 0.6667, 0.3333, 0.1808], ["C", 0.8333, 0.6667, 0.1808], ["C", 0.8333, 0.1667, 0.1808], ["Si", 1.0, 0.5, 0.2227], ["Si", 0.1667, 0.8333, 0.2227], ["Si", 0.0, 0.0, 0.2227], ["Si", 0.1667, 0.3333, 0.2227], ["Si", 0.3333, 0.6667, 0.2227], ["Si", 0.3333, 0.1667, 0.2227], ["Si", 0.5, 0.5, 0.2227], ["Si", 0.6667, 0.8333, 0.2227], ["Si", 0.5, 1.0, 0.2227], ["Si", 0.6667, 0.3333, 0.2227], ["Si", 0.8333, 0.6667, 0.2227], ["Si", 0.8333, 0.1667, 0.2227], ["C", 0.1667, 0.6667, 0.2366], ["C", 0.3333, 0.0, 0.2366], ["C", 0.1667, 0.1667, 0.2366], ["C", 0.3333, 0.5, 0.2366], ["C", 0.5, 0.8333, 0.2366], ["C", 0.5, 0.3333, 0.2366], ["C", 0.6667, 0.6667, 0.2366], ["C", 0.8333, 0.0, 0.2366], ["C", 0.6667, 0.1667, 0.2366], ["C", 0.8333, 0.5, 0.2366], ["C", 0.0, 0.8333, 0.2366], ["C", 0.0, 0.3333, 0.2366], ["H", 0.1667, 0.6667, 0.2603], ["H", 0.3333, 0.0, 0.2603], ["H", 0.1667, 0.1667, 0.2603], ["H", 0.3333, 0.5, 0.2603], ["H", 0.5, 0.8333, 0.2603], ["H", 0.5, 0.3333, 0.2603], ["H", 0.6667, 0.6667, 0.2603], ["H", 0.8333, 0.0, 0.2603], ["H", 0.6667, 0.1667, 0.2603], ["H", 0.8333, 0.5, 0.2603], ["H", 0.0, 0.8333, 0.2603], ["H", 0.0, 0.3333, 0.2603], ["Ta", 0.7752, 0.8058, 0.6666], ["O", 0.2324, 0.6445, 0.7659], ["Ta", 0.4044, 0.5599, 0.6707], ["N", 0.3381, 0.4907, 0.8473], ["O", 0.8975, 0.4269, 0.8527], ["O", 0.7544, 0.8464, 0.7855], ["La", 0.6771, 0.4845, 0.7764], ["O", 0.4823, 0.3061, 0.9127], ["N", 0.8142, 0.6631, 0.6457], ["O", 0.8788, 0.7063, 0.76], ["Ta", 0.3114, 0.0275, 0.6709], ["Ta", 0.8407, 0.3104, 0.9373], ["N", 0.9349, 0.9327, 0.8331], ["N", 0.8298, 0.1624, 0.9623], ["La", 0.2328, 0.2541, 0.9265], ["La", 0.0206, 0.1755, 0.6822], ["O", 0.7276, 0.35, 0.7445], ["O", 0.0576, 0.9975, 0.7667], ["N", 0.5332, 0.926, 0.8073], ["Ta", 0.8691, 0.5278, 0.6668], ["N", 0.6013, 0.7895, 0.8562], ["Ta", 0.6814, 0.177, 0.667], ["O", 0.6629, 0.3144, 0.9632], ["Ta", 0.8321, 0.2619, 0.7529], ["O", 0.9657, 0.2751, 0.7265], ["O", 0.6648, 0.0605, 0.7433], ["La", 0.4961, 0.8845, 0.706], ["O", 0.1775, 0.343, 0.9646], ["O", 0.255, 0.4112, 0.7824], ["N", 0.9903, 0.4946, 0.9612], ["Ta", 0.5742, 0.9561, 0.8468], ["N", 0.5838, 0.7035, 0.6855], ["O", 0.3438, 0.6799, 0.9652], ["O", 0.1861, 0.6295, 0.8327], ["N", 0.0379, 0.0818, 0.8906], ["O", 0.8947, 0.9085, 0.6983], ["N", 0.0541, 0.2802, 0.8325], ["O", 0.083, 0.7836, 0.801], ["O", 0.4894, 0.0127, 0.9637], ["O", 0.9501, 0.6436, 0.6979], ["Ta", 0.3579, 0.5551, 0.7501], ["O", 0.5016, 0.7727, 0.7509], ["O", 0.35, 0.6656, 0.6441], ["O", 0.6776, 0.8602, 0.6385], ["O", 0.5065, 0.1244, 0.6894], ["O", 0.8364, 0.1876, 0.64], ["Ta", 0.4802, 0.6025, 0.8769], ["O", 0.8434, 0.4874, 0.9145], ["O", 0.4349, 0.026, 0.8533], ["N", 0.7719, 0.1062, 0.8528], ["O", 0.8017, 0.3499, 0.6881], ["O", 0.3467, 0.1748, 0.9643], ["O", 0.007, 0.5234, 0.6418], ["Ta", 0.9562, 0.1001, 0.8547], ["Ta", 0.9418, 0.8481, 0.7901], ["O", 0.808, 0.1397, 0.7892], ["O", 0.0063, 0.0102, 0.9624], ["O", 0.2753, 0.8745, 0.6991], ["La", 0.6727, 0.3646, 0.8784], ["O", 0.9642, 0.3025, 0.9086], ["O", 0.8464, 0.6748, 0.962], ["La", 0.8292, 0.9736, 0.9303], ["O", 0.6533, 0.1846, 0.9136], ["Ta", 0.4687, 0.6403, 0.9426], ["Ta", 0.7792, 0.7517, 0.8511], ["O", 0.8912, 0.7623, 0.8827], ["O", 0.9655, 0.9894, 0.643], ["O", 0.38, 0.0727, 0.7854], ["O", 0.6168, 0.5486, 0.8693], ["O", 0.4824, 0.4839, 0.642], ["Ta", 0.2669, 0.3408, 0.8201], ["O", 0.1935, 0.0763, 0.692], ["N", 0.3055, 0.5081, 0.7095], ["O", 0.1399, 0.8033, 0.9638], ["O", 0.687, 0.3459, 0.6406], ["O", 0.496, 0.5052, 0.9643], ["O", 0.3118, 0.0237, 0.9133], ["Ta", 0.6456, 0.931, 0.7755], ["O", 0.5118, 0.5263, 0.7539], ["N", 0.3394, 0.5282, 0.9103], ["O", 0.1118, 0.7095, 0.9042], ["La", 0.1148, 0.5093, 0.8796], ["O", 0.6056, 0.7453, 0.9122], ["O", 0.7925, 0.6465, 0.8199], ["Ta", 0.4341, 0.1601, 0.8193], ["La", 0.1506, 0.925, 0.8752], ["O", 0.6452, 0.8156, 0.9652], ["O", 0.2554, 0.1527, 0.8369], ["Ta", 0.475, 0.1464, 0.9353], ["O", 0.1894, 0.8721, 0.6426], ["O", 0.725, 0.0524, 0.6871], ["O", 0.6534, 0.2609, 0.8213], ["O", 0.1747, 0.3446, 0.6449], ["O", 0.3476, 0.1701, 0.6406], ["O", 0.4602, 0.3523, 0.8096], ["La", 0.0677, 0.8629, 0.7238], ["Ta", 0.991, 0.6499, 0.9392], ["N", 0.9378, 0.4263, 0.788], ["Ta", 0.1086, 0.6212, 0.7965], ["Ta", 0.8612, 0.2931, 0.8223], ["O", 0.5108, 0.022, 0.6411]]}, "structure_after_r2scan": {"lattice_angstrom": [[9.228, 5.328, 0.0], [-9.228, 5.328, 0.0], [0.0, 0.0, 45.232]], "sites_fractional": [["Si", 0.0038, 0.5059, 0.6054], ["Si", 0.1708, 0.8413, 0.6067], ["Si", 0.9947, 0.9995, 0.607], ["Si", 0.1698, 0.3367, 0.6084], ["Si", 0.3373, 0.6685, 0.6072], ["Si", 0.3355, 0.1687, 0.6055], ["Si", 0.4983, 0.498, 0.6055], ["Si", 0.6682, 0.8402, 0.6032], ["Si", 0.5011, 0.0042, 0.6047], ["Si", 0.6686, 0.336, 0.6045], ["Si", 0.8293, 0.6677, 0.6063], ["Si", 0.8358, 0.1718, 0.6043], ["C", 0.1713, 0.6723, 0.5935], ["C", 0.3347, 0.0031, 0.5911], ["C", 0.1656, 0.1676, 0.5937], ["C", 0.3336, 0.5016, 0.5925], ["C", 0.4986, 0.8356, 0.5919], ["C", 0.5017, 0.3351, 0.5916], ["C", 0.6646, 0.6681, 0.5919], ["C", 0.8354, 0.0053, 0.5905], ["C", 0.668, 0.1696, 0.591], ["C", 0.8353, 0.5039, 0.5919], ["C", 0.9994, 0.8344, 0.5932], ["C", 0.0048, 0.339, 0.5926], ["Si", 0.168, 0.6678, 0.5508], ["Si", 0.3333, 0.0003, 0.55], ["Si", 0.1659, 0.1666, 0.5511], ["Si", 0.3329, 0.5, 0.5506], ["Si", 0.499, 0.8332, 0.5501], ["Si", 0.5001, 0.3334, 0.55], ["Si", 0.6661, 0.6664, 0.5501], ["Si", 0.8342, 0.0012, 0.5496], ["Si", 0.6665, 0.1669, 0.5497], ["Si", 0.8337, 0.5009, 0.5501], ["Si", 0.9998, 0.8335, 0.5508], ["Si", 0.0014, 0.3344, 0.5505], ["C", 0.1667, 0.5, 0.5364], ["C", 0.3333, 0.8333, 0.5364], ["C", 0.1667, 1.0, 0.5364], ["C", 0.3333, 0.3333, 0.5364], ["C", 0.5, 0.6667, 0.5364], ["C", 0.5, 0.1667, 0.5364], ["C", 0.6667, 0.5, 0.5364], ["C", 0.8333, 0.8333, 0.5364], ["C", 0.6667, 1.0, 0.5364], ["C", 0.8333, 0.3333, 0.5364], ["C", 0.0, 0.6667, 0.5364], ["C", 0.0, 0.1667, 0.5364], ["Si", 0.1667, 0.5, 0.4945], ["Si", 0.3333, 0.8333, 0.4945], ["Si", 0.1667, 1.0, 0.4945], ["Si", 0.3333, 0.3333, 0.4945], ["Si", 0.5, 0.6667, 0.4945], ["Si", 0.5, 0.1667, 0.4945], ["Si", 0.6667, 0.5, 0.4945], ["Si", 0.8333, 0.8333, 0.4945], ["Si", 0.6667, 1.0, 0.4945], ["Si", 0.8333, 0.3333, 0.4945], ["Si", 0.0, 0.6667, 0.4945], ["Si", 0.0, 0.1667, 0.4945], ["C", 0.1667, 0.6667, 0.4806], ["C", 0.3333, 0.0, 0.4806], ["C", 0.1667, 0.1667, 0.4806], ["C", 0.3333, 0.5, 0.4806], ["C", 0.5, 0.8333, 0.4806], ["C", 0.5, 0.3333, 0.4806], ["C", 0.6667, 0.6667, 0.4806], ["C", 0.8333, 0.0, 0.4806], ["C", 0.6667, 0.1667, 0.4806], ["C", 0.8333, 0.5, 0.4806], ["C", 0.0, 0.8333, 0.4806], ["C", 0.0, 0.3333, 0.4806], ["Si", 0.1667, 0.6667, 0.4389], ["Si", 0.3333, 0.0, 0.4389], ["Si", 0.1667, 0.1667, 0.4389], ["Si", 0.3333, 0.5, 0.4389], ["Si", 0.5, 0.8333, 0.4389], ["Si", 0.5, 0.3333, 0.4389], ["Si", 0.6667, 0.6667, 0.4389], ["Si", 0.8333, 0.0, 0.4389], ["Si", 0.6667, 0.1667, 0.4389], ["Si", 0.8333, 0.5, 0.4389], ["Si", 0.0, 0.8333, 0.4389], ["Si", 0.0, 0.3333, 0.4389], ["C", 1.0, 0.5, 0.4251], ["C", 0.1667, 0.8333, 0.4251], ["C", 0.0, 0.0, 0.4251], ["C", 0.1667, 0.3333, 0.4251], ["C", 0.3333, 0.6667, 0.4251], ["C", 0.3333, 0.1667, 0.4251], ["C", 0.5, 0.5, 0.4251], ["C", 0.6667, 0.8333, 0.4251], ["C", 0.5, 1.0, 0.4251], ["C", 0.6667, 0.3333, 0.4251], ["C", 0.8333, 0.6667, 0.4251], ["C", 0.8333, 0.1667, 0.4251], ["Si", 1.0, 0.5, 0.3832], ["Si", 0.1667, 0.8333, 0.3832], ["Si", 0.0, 0.0, 0.3832], ["Si", 0.1667, 0.3333, 0.3832], ["Si", 0.3333, 0.6667, 0.3832], ["Si", 0.3333, 0.1667, 0.3832], ["Si", 0.5, 0.5, 0.3832], ["Si", 0.6667, 0.8333, 0.3832], ["Si", 0.5, 1.0, 0.3832], ["Si", 0.6667, 0.3333, 0.3832], ["Si", 0.8333, 0.6667, 0.3832], ["Si", 0.8333, 0.1667, 0.3832], ["C", 0.1667, 0.6667, 0.3693], ["C", 0.3333, 0.0, 0.3693], ["C", 0.1667, 0.1667, 0.3693], ["C", 0.3333, 0.5, 0.3693], ["C", 0.5, 0.8333, 0.3693], ["C", 0.5, 0.3333, 0.3693], ["C", 0.6667, 0.6667, 0.3693], ["C", 0.8333, 0.0, 0.3693], ["C", 0.6667, 0.1667, 0.3693], ["C", 0.8333, 0.5, 0.3693], ["C", 0.0, 0.8333, 0.3693], ["C", 0.0, 0.3333, 0.3693], ["H", 0.1667, 0.6667, 0.3456], ["H", 0.3333, 0.0, 0.3456], ["H", 0.1667, 0.1667, 0.3456], ["H", 0.3333, 0.5, 0.3456], ["H", 0.5, 0.8333, 0.3456], ["H", 0.5, 0.3333, 0.3456], ["H", 0.6667, 0.6667, 0.3456], ["H", 0.8333, 0.0, 0.3456], ["H", 0.6667, 0.1667, 0.3456], ["H", 0.8333, 0.5, 0.3456], ["H", 0.0, 0.8333, 0.3456], ["H", 0.0, 0.3333, 0.3456], ["Si", 0.9981, 0.4939, 0.0002], ["Si", 0.1614, 0.8264, 0.9992], ["Si", 0.001, 0.9994, 0.9986], ["Si", 0.1667, 0.3319, 1.0], ["Si", 0.3322, 0.6662, 0.0015], ["Si", 0.3323, 0.163, 0.0006], ["Si", 0.4989, 0.4966, 0.0013], ["Si", 0.663, 0.8288, 0.0013], ["Si", 0.4979, 0.9977, 0.0002], ["Si", 0.6654, 0.3269, 0.9993], ["Si", 0.8336, 0.6644, 0.9986], ["Si", 0.8299, 0.1599, 0.0007], ["C", 0.1642, 0.6625, 0.0138], ["C", 0.3289, 0.9943, 0.0134], ["C", 0.1667, 0.1647, 0.0136], ["C", 0.3334, 0.4993, 0.0144], ["C", 0.4986, 0.8325, 0.0145], ["C", 0.5, 0.3303, 0.0135], ["C", 0.6671, 0.663, 0.0137], ["C", 0.8324, 0.9948, 0.0138], ["C", 0.6646, 0.1627, 0.0145], ["C", 0.8313, 0.4969, 0.013], ["C", 0.9984, 0.8316, 0.0131], ["C", 0.9986, 0.3291, 0.014], ["Si", 0.166, 0.6658, 0.0557], ["Si", 0.3319, 0.9986, 0.0554], ["Si", 0.1664, 0.1659, 0.0554], ["Si", 0.3332, 0.4998, 0.0559], ["Si", 0.4999, 0.8337, 0.056], ["Si", 0.5003, 0.3329, 0.0556], ["Si", 0.6674, 0.666, 0.0556], ["Si", 0.8333, 0.999, 0.0555], ["Si", 0.6663, 0.166, 0.0557], ["Si", 0.8327, 0.4993, 0.0552], ["Si", 0.9996, 0.8331, 0.0551], ["Si", 0.9997, 0.3327, 0.0556], ["C", 0.1667, 0.5, 0.0695], ["C", 0.3333, 0.8333, 0.0695], ["C", 0.1667, 1.0, 0.0695], ["C", 0.3333, 0.3333, 0.0695], ["C", 0.5, 0.6667, 0.0695], ["C", 0.5, 0.1667, 0.0695], ["C", 0.6667, 0.5, 0.0695], ["C", 0.8333, 0.8333, 0.0695], ["C", 0.6667, 1.0, 0.0695], ["C", 0.8333, 0.3333, 0.0695], ["C", 0.0, 0.6667, 0.0695], ["C", 0.0, 0.1667, 0.0695], ["Si", 0.1667, 0.5, 0.1113], ["Si", 0.3333, 0.8333, 0.1113], ["Si", 0.1667, 1.0, 0.1113], ["Si", 0.3333, 0.3333, 0.1113], ["Si", 0.5, 0.6667, 0.1113], ["Si", 0.5, 0.1667, 0.1113], ["Si", 0.6667, 0.5, 0.1113], ["Si", 0.8333, 0.8333, 0.1113], ["Si", 0.6667, 1.0, 0.1113], ["Si", 0.8333, 0.3333, 0.1113], ["Si", 0.0, 0.6667, 0.1113], ["Si", 0.0, 0.1667, 0.1113], ["C", 0.1667, 0.6667, 0.1253], ["C", 0.3333, 0.0, 0.1253], ["C", 0.1667, 0.1667, 0.1253], ["C", 0.3333, 0.5, 0.1253], ["C", 0.5, 0.8333, 0.1253], ["C", 0.5, 0.3333, 0.1253], ["C", 0.6667, 0.6667, 0.1253], ["C", 0.8333, 0.0, 0.1253], ["C", 0.6667, 0.1667, 0.1253], ["C", 0.8333, 0.5, 0.1253], ["C", 0.0, 0.8333, 0.1253], ["C", 0.0, 0.3333, 0.1253], ["Si", 0.1667, 0.6667, 0.167], ["Si", 0.3333, 0.0, 0.167], ["Si", 0.1667, 0.1667, 0.167], ["Si", 0.3333, 0.5, 0.167], ["Si", 0.5, 0.8333, 0.167], ["Si", 0.5, 0.3333, 0.167], ["Si", 0.6667, 0.6667, 0.167], ["Si", 0.8333, 0.0, 0.167], ["Si", 0.6667, 0.1667, 0.167], ["Si", 0.8333, 0.5, 0.167], ["Si", 0.0, 0.8333, 0.167], ["Si", 0.0, 0.3333, 0.167], ["C", 1.0, 0.5, 0.1808], ["C", 0.1667, 0.8333, 0.1808], ["C", 0.0, 0.0, 0.1808], ["C", 0.1667, 0.3333, 0.1808], ["C", 0.3333, 0.6667, 0.1808], ["C", 0.3333, 0.1667, 0.1808], ["C", 0.5, 0.5, 0.1808], ["C", 0.6667, 0.8333, 0.1808], ["C", 0.5, 1.0, 0.1808], ["C", 0.6667, 0.3333, 0.1808], ["C", 0.8333, 0.6667, 0.1808], ["C", 0.8333, 0.1667, 0.1808], ["Si", 1.0, 0.5, 0.2227], ["Si", 0.1667, 0.8333, 0.2227], ["Si", 0.0, 0.0, 0.2227], ["Si", 0.1667, 0.3333, 0.2227], ["Si", 0.3333, 0.6667, 0.2227], ["Si", 0.3333, 0.1667, 0.2227], ["Si", 0.5, 0.5, 0.2227], ["Si", 0.6667, 0.8333, 0.2227], ["Si", 0.5, 1.0, 0.2227], ["Si", 0.6667, 0.3333, 0.2227], ["Si", 0.8333, 0.6667, 0.2227], ["Si", 0.8333, 0.1667, 0.2227], ["C", 0.1667, 0.6667, 0.2366], ["C", 0.3333, 0.0, 0.2366], ["C", 0.1667, 0.1667, 0.2366], ["C", 0.3333, 0.5, 0.2366], ["C", 0.5, 0.8333, 0.2366], ["C", 0.5, 0.3333, 0.2366], ["C", 0.6667, 0.6667, 0.2366], ["C", 0.8333, 0.0, 0.2366], ["C", 0.6667, 0.1667, 0.2366], ["C", 0.8333, 0.5, 0.2366], ["C", 0.0, 0.8333, 0.2366], ["C", 0.0, 0.3333, 0.2366], ["H", 0.1667, 0.6667, 0.2603], ["H", 0.3333, 0.0, 0.2603], ["H", 0.1667, 0.1667, 0.2603], ["H", 0.3333, 0.5, 0.2603], ["H", 0.5, 0.8333, 0.2603], ["H", 0.5, 0.3333, 0.2603], ["H", 0.6667, 0.6667, 0.2603], ["H", 0.8333, 0.0, 0.2603], ["H", 0.6667, 0.1667, 0.2603], ["H", 0.8333, 0.5, 0.2603], ["H", 0.0, 0.8333, 0.2603], ["H", 0.0, 0.3333, 0.2603], ["Ta", 0.7726, 0.7997, 0.6667], ["O", 0.2344, 0.6237, 0.7672], ["Ta", 0.3992, 0.5485, 0.67], ["N", 0.3467, 0.4494, 0.8488], ["O", 0.8959, 0.396, 0.8529], ["O", 0.775, 0.8128, 0.7816], ["La", 0.6831, 0.465, 0.7759], ["O", 0.477, 0.2893, 0.912], ["N", 0.8107, 0.6581, 0.6453], ["O", 0.9261, 0.6712, 0.7658], ["Ta", 0.3121, 0.0193, 0.6708], ["Ta", 0.839, 0.3033, 0.9384], ["N", 0.9361, 0.9031, 0.8336], ["N", 0.8268, 0.1568, 0.9632], ["La", 0.2288, 0.2414, 0.9271], ["La", 0.0266, 0.1687, 0.6817], ["O", 0.7191, 0.313, 0.7464], ["O", 0.0776, 0.9692, 0.7692], ["N", 0.55, 0.8921, 0.8061], ["Ta", 0.8594, 0.5165, 0.666], ["N", 0.6024, 0.7565, 0.8545], ["Ta", 0.6787, 0.167, 0.6674], ["O", 0.6629, 0.3085, 0.9629], ["Ta", 0.8349, 0.2355, 0.7534], ["O", 0.9679, 0.2557, 0.726], ["O", 0.6759, 0.0322, 0.7431], ["La", 0.4941, 0.8723, 0.7076], ["O", 0.1763, 0.3381, 0.9645], ["O", 0.2655, 0.3897, 0.7825], ["N", 0.9863, 0.4883, 0.9613], ["Ta", 0.5783, 0.9246, 0.8456], ["N", 0.5799, 0.6932, 0.685], ["O", 0.3429, 0.6762, 0.9648], ["O", 0.1794, 0.5822, 0.8306], ["N", 0.0406, 0.0665, 0.8904], ["O", 0.8923, 0.8994, 0.6989], ["N", 0.0579, 0.2516, 0.8312], ["O", 0.1026, 0.7732, 0.8119], ["O", 0.4897, 0.005, 0.9642], ["O", 0.9257, 0.628, 0.6985], ["Ta", 0.3624, 0.5347, 0.7499], ["O", 0.5085, 0.7491, 0.7507], ["O", 0.3492, 0.6617, 0.6443], ["O", 0.6777, 0.8566, 0.6388], ["O", 0.5042, 0.1149, 0.6902], ["O", 0.8352, 0.1827, 0.6403], ["Ta", 0.4813, 0.5776, 0.8774], ["O", 0.8458, 0.476, 0.9133], ["O", 0.4314, 0.9879, 0.8505], ["N", 0.775, 0.0767, 0.8528], ["O", 0.8009, 0.3405, 0.6882], ["O", 0.3448, 0.1651, 0.964], ["O", 0.0052, 0.5218, 0.6423], ["Ta", 0.9601, 0.0744, 0.8541], ["Ta", 0.9647, 0.8238, 0.7937], ["O", 0.8178, 0.1112, 0.7885], ["O", 0.004, 0.0075, 0.9623], ["O", 0.2721, 0.8618, 0.6989], ["La", 0.671, 0.3403, 0.8778], ["O", 0.9575, 0.2823, 0.9098], ["O", 0.8456, 0.666, 0.9616], ["La", 0.8279, 0.9739, 0.9302], ["O", 0.6523, 0.1716, 0.9141], ["Ta", 0.4693, 0.6385, 0.9426], ["Ta", 0.7826, 0.7229, 0.8527], ["O", 0.8994, 0.7449, 0.8844], ["O", 0.9646, 0.9845, 0.643], ["O", 0.3898, 0.0362, 0.783], ["O", 0.6283, 0.5332, 0.8747], ["O", 0.4836, 0.4786, 0.6418], ["Ta", 0.2695, 0.3085, 0.8194], ["O", 0.1932, 0.0658, 0.6925], ["N", 0.3051, 0.4905, 0.7095], ["O", 0.137, 0.7951, 0.9632], ["O", 0.6842, 0.3403, 0.6411], ["O", 0.4979, 0.5041, 0.9641], ["O", 0.3176, 0.0052, 0.9123], ["Ta", 0.6646, 0.9014, 0.7742], ["O", 0.5166, 0.5044, 0.7527], ["N", 0.3393, 0.5159, 0.9104], ["O", 0.1167, 0.692, 0.9037], ["La", 0.1126, 0.4871, 0.8812], ["O", 0.6008, 0.744, 0.9116], ["O", 0.7914, 0.6124, 0.822], ["Ta", 0.4363, 0.1243, 0.8169], ["La", 0.1583, 0.9022, 0.8735], ["O", 0.6456, 0.8124, 0.9651], ["O", 0.2582, 0.1192, 0.8345], ["Ta", 0.4724, 0.1334, 0.9354], ["O", 0.189, 0.8664, 0.6426], ["O", 0.7184, 0.0372, 0.6863], ["O", 0.6548, 0.2255, 0.8216], ["O", 0.1783, 0.344, 0.6449], ["O", 0.3454, 0.1649, 0.6413], ["O", 0.4642, 0.3178, 0.8076], ["La", 0.0641, 0.8465, 0.7232], ["Ta", 0.9895, 0.6425, 0.9385], ["N", 0.9379, 0.3985, 0.7882], ["Ta", 0.1041, 0.6008, 0.7965], ["Ta", 0.8656, 0.2658, 0.8224], ["O", 0.5072, 0.0189, 0.6411]]}, "definitions": "The barrier for holes is the channel's valence edge less the insulator's, and that for electrons is the insulator's conduction edge less the channel's. By our own rule, the glass's valence edge passes over one filled level for every 20 anions, which in oxides usually puts it 0.2 to 0.7 eV under the highest, and with nitrogen can put it further. Its conduction edge passes over up to as many empty levels that are spread over fewer than ten atoms.", "run_times": ["r²SCAN and HSE06 on the channel's crystal (8 atoms): 8 s on 16 vCPUs (Intel Xeon).", "melt, quench and vibrations of the glass with PET-MAD, 6 runs (99 atoms): 1,516 to 1,708 s each on 4 vCPUs (AMD EPYC).", "r²SCAN relaxation of the glass in the DFT code, 6 runs (99 atoms): 224 to 492 s each on 16 vCPUs (AMD EPYC, Intel Xeon).", "levels of the glass in the DFT code, once with HSE06 and twice with dielectric-dependent PBE0, 6 runs (99 atoms): 242 to 679 s each on 16 vCPUs (AMD EPYC, Intel Xeon).", "melt and quench of the insulator on the channel with PET-MAD, 10 runs (269 atoms): 747 to 1,552 s each on 16 vCPUs (AMD EPYC, Intel Xeon).", "r²SCAN relaxation of the stack in the DFT code, 10 runs (365 atoms): 240 to 671 s each on 16 vCPUs (AMD EPYC, Intel Xeon)."]}